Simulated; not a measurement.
{"formula": "RaSn2Cl6", "space_group": "C2/m", "property": "relaxed structure and formation energy", "method": {"name": "r²SCAN+rVV10", "program": "dft", "known_error": "On layered crystals in our tests, it missed measured formation enthalpies by 0.08 eV per atom and volumes by 1.9% on average."}, "notes": ["A learned potential took the relaxation's first steps, and DFT finished it. No distortion of lower symmetry was looked for, except any that an order of spins or orbitals brings, so the crystal may be unstable against one.", "The values with spin–orbit coupling rest on a further run, with no atom moved. All the others leave it out.", "The hull is built from a list of measured and predicted phases of these elements, in the same method. Most of those were relaxed by a learned potential and then loosely by DFT, which in a few left the potential's cell as it was.", "A label such as Cl1 counts that element's sites, in the structure's order.", "The formation energy is relative to bcc Ra, grey Sn and Cl₂ molecules.", "Our list of phases has no other structure of this formula, so none was compared.", "Nearly all the compounds of Ra from which the hull is built are copies of like elements' compounds, so a missing competing phase is likelier than usual.", "Radium has no stable isotope, so this crystal is radioactive.", "The gap of a halide in r²SCAN+rVV10 is typically 25 to 35% too narrow, by our tests."], "values": {"formation_energy_eV_per_atom": -1.762, "energy_above_hull_meV_per_atom": 40, "cohesive_energy_eV_per_atom": 3.59, "band_gap_eV": 3.46, "gap_is_direct": true, "least_direct_gap_eV": 3.46, "density_g_per_cm3": 4.13, "volume_Å3_per_atom": 30.2, "magnetic_order": "none", "formation_energy_with_spin_orbit_eV_per_atom": -1.755, "band_gap_with_spin_orbit_eV": 3.41, "least_direct_gap_with_spin_orbit_eV": 3.41, "dimensions_of_bonding": 2, "is_polar": false, "nearest_neighbours_Å": {"Sn–Cl": 2.52, "Ra–Cl": 3.24}, "neighbours": {"Ra": "10 Cl at 3.24 to 3.80 Å", "Sn": "5 Cl (4 at 2.52 to 2.80 and 1 at 3.14 Å)", "Cl1": "2 Sn at 2.52 and 3.14 Å and 1 Ra at 3.24 Å", "Cl2": "2 Sn at 2.80 Å (155° apart) and 1 Ra at 3.43 Å", "Cl3": "1 Sn at 2.63 Å and 3 Ra (2 at 3.26 and 1 at 3.80 Å)"}, "lowest_mixture_of_other_formulas": [{"formula": "SnCl2", "space_group": "Pnma", "share_of_atoms": 0.667, "formation_energy_eV_per_atom": -1.218, "structure_is_from": "the Materials Project"}, {"formula": "RaCl2", "space_group": "Pnma", "share_of_atoms": 0.333, "formation_energy_eV_per_atom": -2.971, "structure_is_by_analogy": true}], "energy_above_that_mixture_meV_per_atom": 40}, "structure": {"cell": {"a": 10.871, "b": 5.471, "c": 9.932, "beta": 113.02}, "sites": [["Ra", "2a", 0, 0, 0], ["Sn", "4i", 0.2185, 0, 0.6513], ["Cl", "4i", -0.0058, 0, 0.6717], ["Cl", "4i", 0.298, 0, 0.2981], ["Cl", "4i", 0.3237, 0, 0.939]], "relaxed_in": "r²SCAN+rVV10", "before_relaxation": {"source": "a guess, made by putting other elements into another crystal's structure, with its cell estimated from like compounds, by learned potentials and a fit to DFT's volumes", "space_group": "C2/m", "cell": {"a": 11.65, "b": 5.546, "c": 10.171, "beta": 118.38}, "sites": [["Ra", "2a", 0, 0, 0], ["Sn", "4i", 0.2125, 0, 0.6609], ["Cl", "4i", 0.0012, 0, 0.6756], ["Cl", "4i", 0.286, 0, 0.3021], ["Cl", "4i", 0.3317, 0, 0.958]]}}, "notes_on_the_results": {"notes": ["Through its 10 Cl, Ra shares edges with 6 Ra and 6 Sn, and corners with 2 Sn. Through its 5 Cl, Sn shares edges with 3 Ra and 1 Sn, and corners with 1 Ra and 2 Sn (Sn–Cl–Sn 155°).", "The strongest bonds, judged by their lengths, form layers, and the shortest contact between those is Sn–Cl at 3.14 Å.", "The relaxed crystal is itself among the listed phases, one built by analogy with a form of BaSn₂Cl₆.", "No moments survive from a start with parallel spins.", "The band gap is direct, at a point near k = (0.01, 0.41, 0.49). Here k is in the reciprocal axes of the conventional cell."]}, "run_times": {"relaxation_and_ground_state": ["The learned potential PET-MAD, first guess at the structure, which DFT may not use (9 atoms): 12 s on 4 vCPUs (Intel Xeon).", "r²SCAN+rVV10 single point, 2 runs (9 atoms): 31 s (24 k-points) and 89 s (30 k-points, spin-polarised) on 4 vCPUs (Intel Xeon).", "r²SCAN+rVV10 relaxation (9 atoms, 30 k-points, 16 steps): 7.3 min on 4 vCPUs (Intel Xeon).", "r²SCAN+rVV10 relaxation, 2 runs (9 atoms, 2 steps): 9 s (50 k-points) and 30 s (192 k-points) on 16 vCPUs.", "r²SCAN+rVV10 single point with band energies, 3 runs (9 atoms, 50 k-points): from 12 s (bands at 60 k-points) to 13 s (bands at 52 k-points) on 16 vCPUs (Intel Xeon), summing to 38 s.", "r²SCAN+rVV10+SOC single point with band energies (9 atoms, 24 k-points, bands at 14 k-points): 37 s on 16 vCPUs (Intel Xeon).", "Together these used 69 vCPU-minutes."]}}